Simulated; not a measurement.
{"formula": "RbIO2Cl2", "space_group": "Cmcm", "property": "Bader charges", "method": {"name": "r²SCAN+rVV10, with Bader's analysis of the density", "program": "our DFT code", "known_error": "In our tests on over 100 crystals, our DFT code's and VASP's mean charges of an element differed by 0.01 e in the median, and by about 0.3 e at most, in perchlorates, where our DFT code's match a calculation with all the electrons."}, "notes": ["A Bader charge is not an oxidation state: in a salt it's usually smaller, and in an alloy it also counts how the atoms share the space.", "Our own script averages the atoms' charges, and gives any maximum of the density on a bond between two like atoms of a non-metal or metalloid to those atoms.", "The values leave out spin–orbit coupling.", "The remaining notes are on the crystal's structure and ground state.", "The gap of a halide in r²SCAN+rVV10 is typically 25 to 35% too narrow, by our tests."], "structure": {"cell": {"a": 10.143, "b": 8.163, "c": 7.829}, "sites": [["Rb", "4a", 0, 0, 0], ["I", "4c", 0, 0.4703, 0.25], ["Cl", "8g", 0.2505, 1.0056, 0.25], ["O", "8f", 0, 0.3325, 0.073]], "relaxed_in": "r²SCAN+rVV10", "starting_structure": "a calculated one from the Open Quantum Materials Database"}, "values": {"mean_charges_e": {"Rb": 0.89, "I": 2.43, "Cl": -0.57, "O": -1.08}, "mean_basin_volumes_Å3": {"Rb": 27.2, "I": 18.9, "Cl": 35.2, "O": 18.8}}, "ground_state": {"method": "r²SCAN+rVV10", "program": "our DFT code", "energy_above_hull_meV_per_atom": 70, "magnetic_order": "none"}, "notes_on_the_results": {"notes": ["The basins leave out 5% of the cell, where the density is under 0.001 electrons per bohr³."]}, "run_times": {"this_property": ["Our DFT code, r²SCAN+rVV10 single point with Bader charges (12 atoms, 128 k-points): 34 s on 4 vCPUs (Intel Xeon)."]}}